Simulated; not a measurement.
{"formula": "BaGeSe2", "space_group": "C2/c", "property": "electric field gradients and quadrupole couplings", "method": {"name": "r²SCAN+rVV10", "program": "dft", "known_error": "In our tests on 74 crystals, 83 quadrupole couplings of various elements lay typically 10% from the measured ones, and within 25% four times in five, though small ones can be far off."}, "notes": ["The gradients are for atoms at rest. Vzz is the tensor's principal value of largest size. A coupling is the size of eQVzz/h, for the isotope's tabulated quadrupole moment Q (Stone, IAEA, INDC(NDS)-0833, 2021).", "The remaining notes are on the crystal's structure and ground state.", "The gap in r²SCAN+rVV10 is typically 20 to 30% too narrow, by our tests."], "values": {"sites": {"Ba": {"Vzz_1e21_V_per_m2": 5.46, "asymmetry": 0.32, "Vzz_axis": "along c", "isotope": "137Ba", "quadrupole_coupling_size_MHz": 31.2, "highest_NQR_line_MHz": 15.9}, "Ge": {"Vzz_1e21_V_per_m2": 11.5, "asymmetry": 0.42, "isotope": "73Ge", "quadrupole_coupling_size_MHz": 54.5, "highest_NQR_line_MHz": 8.95}, "Se": {"Vzz_1e21_V_per_m2": 17.8, "asymmetry": 0.77}}}, "structure": {"cell": {"a": 8.681, "b": 9.564, "c": 7.184, "beta": 121.39}, "sites": [["Ba", "4e", 0, 0.142, 0.25], ["Ge", "4e", 0, 0.5774, 0.25], ["Se", "8f", 0.2165, 0.4103, 0.2301]], "relaxed_in": "r²SCAN+rVV10", "starting_structure": "a calculated one from the Alexandria database"}, "ground_state": {"method": "r²SCAN+rVV10", "program": "dft", "energy_above_hull_meV_per_atom": 154, "magnetic_order": "none"}, "run_times": {"this_property": ["r²SCAN+rVV10 single point with electric field gradients (8 atoms, 175 k-points): 25 s on 4 vCPUs (AMD EPYC)."]}}